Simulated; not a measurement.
{"formula": "Hf2TiAu", "space_group": "P4/mmm", "property": "relaxed structure and formation energy", "method": {"name": "r²SCAN", "program": "our DFT code", "known_error": "On alloys and other crystals with few anions or none in our tests, it missed measured formation enthalpies by 0.05 eV per atom and volumes by 1.5% on average. Its competing phases and elements may have used any of our builds. Put on one zero, their energies agreed within 0.13 meV per atom in nine of ten, but about one magnetic run in fifty ended in another state."}, "notes": ["A learned potential took the relaxation's first steps, and DFT finished it. No distortion of lower symmetry was looked for, except any that an order of spins or orbitals brings, so the crystal may be unstable against one.", "The values with spin–orbit coupling rest on a further run, with no atom moved. All the others leave it out. In our tests on six compounds, our DFT code and VASP differed by 0.01 eV per atom on average in the coupling's effect on the formation energy.", "The hull is built from a list of measured and predicted phases of these elements, in the same method. Most of those were relaxed by a learned potential and then loosely by DFT, which in a few left the potential's cell as it was.", "In our tests the cohesive energies of 22 transition metals missed by 0.4 eV per atom on average, and a compound carries its elements' errors in proportion.", "The states at the Fermi level are averaged over about 0.1 eV.", "The formation energy is relative to hcp Hf, ω-Ti (lower in r²SCAN than its usual form) and fcc Au.", "Our list of phases has no other structure of this formula, so none was compared."], "structure": {"cell": {"a": 3.138, "c": 7.912}, "sites": [["Hf", "2g", 0, 0, 0.2516], ["Ti", "1c", 0.5, 0.5, 0], ["Au", "1d", 0.5, 0.5, 0.5]], "relaxed_in": "r²SCAN", "before_relaxation": {"source": "a calculated one from the Alexandria database", "space_group": "P4/mmm", "cell": {"a": 3.168, "c": 7.832}, "sites": [["Hf", "2g", 0, 0, 0.2485], ["Ti", "1c", 0.5, 0.5, 0], ["Au", "1d", 0.5, 0.5, 0.5]]}}, "values": {"formation_energy_eV_per_atom": -0.275, "energy_above_hull_meV_per_atom": 85, "cohesive_energy_eV_per_atom": 5.48, "band_gap_eV": 0.0, "states_at_fermi_level_per_eV_per_atom": 0.87, "unenhanced_sommerfeld_coefficient_mJ_per_K2_per_mol_of_atoms": 2.05, "density_g_per_cm3": 12.83, "volume_Å3_per_atom": 19.48, "magnetic_order": "none", "formation_energy_with_spin_orbit_eV_per_atom": -0.291, "band_gap_with_spin_orbit_eV": 0.0, "states_at_fermi_level_with_spin_orbit_per_eV_per_atom": 0.86, "dimensions_of_bonding": 3, "is_polar": false, "nearest_neighbours_Å": {"Hf–Au": 2.96, "Hf–Ti": 2.98}, "neighbours": {"Hf": "4 Au at 2.96 Å, 4 Ti at 2.98 Å and 4 Hf at 3.14 Å [cuboctahedron]", "Ti": "8 Hf at 2.98 Å and 4 Ti at 3.14 Å [cuboctahedron]", "Au": "8 Hf at 2.96 Å and 4 Au at 3.14 Å [cuboctahedron]"}, "shortest_distances_of_other_pairs_Å": {"Ti–Au": 3.96}, "lowest_mixture_of_other_formulas": [{"formula": "Hf2Au", "space_group": "I4/mmm", "share_of_atoms": 0.5, "formation_energy_eV_per_atom": -0.461, "structure_is_from": "the Materials Project"}, {"formula": "Ti3Au", "space_group": "Pm-3n", "share_of_atoms": 0.333, "formation_energy_eV_per_atom": -0.387, "structure_is_from": "the Materials Project"}, {"formula": "Hf", "share_of_atoms": 0.167}], "energy_above_that_mixture_meV_per_atom": 85}, "notes_on_the_results": {"notes": ["No lower state came from starting with parallel or opposed spins."]}, "run_times": {"relaxation_and_ground_state": ["The learned potential PET-MAD, first guess at the structure, which DFT may not use (4 atoms): 12 s on 4 vCPUs (AMD EPYC).", "Our DFT code, r²SCAN single point, 17 runs: from 7 s (4 atoms, 100 k-points, spin-polarised) to 28 s (8 atoms, 256 k-points, spin-polarised, light settings) on 4 vCPUs (AMD EPYC), summing to 4.4 min.", "Our DFT code, r²SCAN relaxation (4 atoms, 486 k-points, 6 steps): 16 s on 4 vCPUs (AMD EPYC).", "Our DFT code, r²SCAN relaxation (4 atoms, 2,700 k-points, 6 steps): 12 s on 16 vCPUs (AMD EPYC).", "Our DFT code, r²SCAN single point with band energies (4 atoms, 588 k-points, bands at 270 k-points): 11 s on 4 vCPUs (AMD EPYC).", "Our DFT code, r²SCAN single point with density of states (4 atoms, 2,000 k-points): 19 s on 4 vCPUs (AMD EPYC).", "Our DFT code, r²SCAN+SOC single point with density of states (4 atoms, 2,000 k-points): 18 s on 16 vCPUs (AMD EPYC).", "Together these used 30 vCPU-minutes."]}}